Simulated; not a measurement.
{"formula": "MgGeSe2", "space_group": "P-3m1", "property": "electric field gradients and quadrupole couplings", "method": {"name": "r²SCAN", "program": "dft", "known_error": "In our tests on 74 crystals, 83 quadrupole couplings of various elements lay typically 10% from the measured ones, and within 25% four times in five, though small ones can be far off."}, "notes": ["The gradients are for atoms at rest. Vzz is the tensor's principal value of largest size. A coupling is the size of eQVzz/h, for the isotope's tabulated quadrupole moment Q (Stone, IAEA, INDC(NDS)-0833, 2021).", "The remaining notes are on the crystal's structure and ground state.", "The gap in r²SCAN is typically 20 to 30% too narrow, by our tests."], "values": {"sites": {"Mg": {"Vzz_1e21_V_per_m2": 0.0}, "Ge": {"Vzz_1e21_V_per_m2": 0.044, "asymmetry": 0.0, "isotope": "73Ge", "quadrupole_coupling_size_MHz": 0.21, "highest_NQR_line_MHz": 0.035}, "Se": {"Vzz_1e21_V_per_m2": 1.86, "asymmetry": 0.0}}}, "structure": {"cell": {"a": 3.927, "c": 6.58}, "sites": [["Mg", "1a", 0, 0, 0], ["Ge", "1b", 0, 0, 0.5], ["Se", "2d", "1/3", "2/3", 0.238]], "relaxed_in": "r²SCAN", "starting_structure": "a calculated one from the Alexandria database"}, "ground_state": {"method": "r²SCAN", "program": "dft", "energy_above_hull_meV_per_atom": 142, "magnetic_order": "none"}, "notes_on_the_results": {"notes": ["At Mg, Vzz is under 0.005 in size, and is counted as zero."]}, "run_times": {"this_property": ["r²SCAN single point with electric field gradients (4 atoms, 450 k-points): 6 s on 4 vCPUs (AMD EPYC)."]}}